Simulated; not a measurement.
{"formula": "NbMnNi2", "space_group": "P4/mmm", "property": "magnetocrystalline anisotropy and orbital moments", "method": {"name": "r²SCAN with spin–orbit coupling, in the projected form, by second variation, summed by tetrahedra", "program": "dft", "known_error": "On 20 ferromagnetic metals in our tests, given their measured structures and orders, it had the measured easy direction for 16 and the anisotropy constant within a factor of two for 10, but another order can reverse its sign. r²SCAN has no unique form for spins that can tilt. On 60 random magnets with small cells, in the DFT code but with smearing, older PAW data and coarser k-meshes, the spin–orbit part in its multicollinear form, which we trust less, differed from the projected form's by a median of 21%, and had the other sign for 6. In the projected form, second variation came within 10% of self-consistent runs for 56 of the 58 of those that had both."}, "notes": ["The anisotropy is for 0 K, and includes the dipolar energy. We haven't tested the orbital moments against measurements.", "The remaining notes are on the crystal's structure and ground state.", "r²SCAN can give a metal moments that are too large, or that the real one lacks, and can choose the wrong order."], "values": {"anisotropy_constant_MJ_per_m3": -0.38, "anisotropy_energy_meV_per_magnetic_atom": -0.12, "easy_plane_at_right_angles_to": "c", "direction_is_clear_of_the_k_point_error": true, "field_that_turns_it_out_of_the_plane_T": 2.3, "spin_magnetisation_T": 0.43, "orbital_moments_μB": {"spins along c": {"Nb": -0.018, "Mn": 0.013, "Ni": 0.007}, "spins along a": {"Nb": -0.008, "Mn": 0.009, "Ni": 0.006}}}, "structure": {"cell": {"a": 3.669, "c": 3.756}, "sites": [["Nb", "1a", 0, 0, 0], ["Mn", "1c", 0.5, 0.5, 0], ["Ni", "2e", 0, 0.5, 0.5]], "relaxed_in": "r²SCAN", "starting_structure": "a calculated one from the Alexandria database"}, "ground_state": {"method": "r²SCAN", "program": "dft", "energy_above_hull_meV_per_atom": 101, "magnetic_order": "ferrimagnetic"}, "notes_on_the_results": {"notes": ["Spin–orbit coupling is added to the collinear state by second variation. In r²SCAN the spin moments within atomic spheres are Nb −0.67, Mn 2.78, Ni 0.04 μB. The magnetic atoms are taken to be those of Mn.", "The spins lie in the plane at right angles to c. Along c they cost 0.121 meV per magnetic atom more, so K = −0.383 MJ/m³, to within about 0.022 from the k-points and how they are summed.", "In meV per magnetic atom, the energy along a less that along c is made of −0.170 from spin–orbit coupling in second variation with smearing, +0.011 from removing the smearing and +0.038 from the dipolar fields between the atoms (without a sample's shape). Half the change in each element's spin–orbit energy is Nb −0.044, Mn −0.096, Ni −0.032. That splits what two elements cause together equally between them, and would add up to the first part if second order were exact.", "Orbital moments are means over a site's atoms, projected on orthogonalised (Löwdin) atomic orbitals, in second variation, and positive where parallel to the atom's spin.", "As a magnet it has no easy axis, and so no magnetic hardness.", "The dipolar part is summed over the spin density of the run without spin–orbit coupling. It leaves out each atom's field on itself, taking an atom to be all the points that lie nearest to it. With touching spheres as the atoms, it would be +0.041 meV per magnetic atom, in place of +0.038.", "In its projected form, r²SCAN sees the spin density only along the direction that is being tested, so a tilt of the spins away from that direction has no exchange field.", "The finest k-mesh has 5,488 points. The directions' energies are summed on it by tetrahedra, which have no smearing but converge more slowly with the k-mesh. The density, the spin and orbital moments and the elements' shares have a Gaussian smearing of 0.1 eV. The PAW data and the cutoff, of 528 eV, are the defaults of the DFT code."]}, "run_times": {"this_property": ["r²SCAN single point (4 atoms, 686 k-points, spin-polarised): 13 s on 4 vCPUs (Intel Xeon).", "NumPy and SciPy, dipolar sum over the spin density: 2 s on 4 vCPUs (Intel Xeon).", "r²SCAN single point with force-theorem magnetic anisotropy, continued from the converged state (4 atoms, 686 k-points, 5,488-point k-mesh for the non-self-consistent bands, spin-polarised): 94 s on 4 vCPUs (Intel Xeon).", "Together these used 7.3 vCPU-minutes."]}}